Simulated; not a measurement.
{"formula": "Y4BiSe2", "space_group": "Cmcm", "property": "plasma frequency and Fermi velocity", "method": {"name": "r²SCAN+rVV10", "program": "The DFT code and BoltzTraP2 26.3.1", "known_error": "In our tests on 28 metals, its plasma frequencies missed the measured ones by 13% in the median and were mostly too high, most of all in the magnets Fe and FeSn, at 1.7 and 2.6 times the measured."}, "notes": ["BoltzTraP2 interpolated the bands from 258 irreducible k-points. The sums over the Fermi surface are at 300 K, without spin–orbit coupling. The plasma frequency is Drude's, unscreened. All electrons are taken to have one mean free path λ, which isn't calculated. Correlations that make electrons heavier are left out."], "values": {"plasma_frequency_eV": 2.03, "rms_fermi_velocity_1e5_m_per_s": 3.13, "resistivity_times_mean_free_path_1e-16_ohm_m2": 40.7, "lowest_plasma_frequency_eV": 1.74, "highest_plasma_frequency_eV": 2.27, "resistivity_times_mean_free_path_along_best_axis_1e-16_ohm_m2": 33.4, "resistivity_times_mean_free_path_along_worst_axis_1e-16_ohm_m2": 57.4}, "structure": {"cell": {"a": 4.153, "b": 13.24, "c": 13.691}, "sites": [["Y", "4a", 0, 0, 0], ["Y", "4c", 0, 0.433, 0.25], ["Y", "8f", 0, 0.2672, 0.6195], ["Bi", "4c", 0, 0.1073, 0.25], ["Se", "8f", 0, 0.366, 0.0592]], "relaxed_in": "r²SCAN+rVV10", "starting_structure": "a calculated one from the Alexandria database"}, "ground_state": {"method": "r²SCAN+rVV10", "program": "dft", "energy_above_hull_meV_per_atom": 21, "magnetic_order": "none"}, "notes_on_the_results": {"notes": ["The plasma frequency is 2.27 eV along a, 2.05 along b and 1.74 along c, with a root mean square of 2.03. On their own k-mesh, these sums have 0.43 states per eV and atom at the Fermi level.", "The resistivity times λ is 33.4 × 10⁻¹⁶ Ω m² along a, 38.1 along b and 57.4 along c, with a harmonic mean of 40.7."]}, "run_times": {"this_property": ["r²SCAN+rVV10 single point with band energies, 5 runs (14 atoms, 180 k-points): from 14 s (bands at 50 k-points) to 33 s (bands at 320 k-points) on 16 vCPUs (AMD EPYC), summing to 2.0 min.", "BoltzTraP2, band interpolation and Boltzmann transport, 3 runs (14 atoms, 6 bands): from 2 s (50 irreducible k-points) to 2 s (258 irreducible k-points) on 4 vCPUs (Intel Xeon), summing to 6 s.", "Together these used 32 vCPU-minutes."]}}